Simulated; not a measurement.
{"formula": "MnO(SeO4)", "space_group": "C2/c", "property": "electric field gradients and quadrupole couplings", "method": {"name": "r²SCAN+U (U = 1.7 eV on Mn)", "program": "dft", "known_error": "In our tests on 74 crystals, none a known magnet or with a U, 83 quadrupole couplings lay typically 10% from the measured ones, but small ones can be far off, and in four salts with nearly degenerate d orbitals Fe's Mössbauer splittings were mostly 1.6 to 3 times too large."}, "notes": ["The gradients are for atoms at rest. Vzz is the tensor's principal value of largest size. A coupling is the size of eQVzz/h, for the isotope's tabulated quadrupole moment Q (Stone, IAEA, INDC(NDS)-0833, 2021). A site's number counts its element's sites in the structure's order.", "The gradients are those of the magnetic state, whose order, uneven filling of the orbitals or slight distortion can give a site a gradient or an asymmetry that the structure's symmetry forbids. Where it makes a site's atoms differ, the largest is given. An NQR line leaves out the hyperfine field of that order, which would split it.", "The remaining notes are on the crystal's structure and ground state.", "In our tests on oxides, the gap in r²SCAN with a U missed measured ones by 0.5 eV on average, and was about as often too wide as too narrow.", "r²SCAN+U can choose the wrong magnetic order, or give one to a crystal that really has none."], "values": {"sites": {"Mn": {"Vzz_1e21_V_per_m2": -16.3, "asymmetry": 0.07, "Vzz_axis": "towards a neighbouring O", "isotope": "55Mn", "quadrupole_coupling_size_MHz": 130, "highest_NQR_line_MHz": 39.0}, "Se": {"Vzz_1e21_V_per_m2": 2.13, "asymmetry": 0.7}, "O1": {"Vzz_1e21_V_per_m2": 7.89, "asymmetry": 0.03, "isotope": "17O", "quadrupole_coupling_size_MHz": 4.88, "highest_NQR_line_MHz": 1.46}, "O2": {"Vzz_1e21_V_per_m2": 17.6, "asymmetry": 0.51, "isotope": "17O", "quadrupole_coupling_size_MHz": 10.9, "highest_NQR_line_MHz": 3.12}, "O3": {"Vzz_1e21_V_per_m2": 18.2, "asymmetry": 0.32, "isotope": "17O", "quadrupole_coupling_size_MHz": 11.3, "highest_NQR_line_MHz": 3.32}}}, "structure": {"cell": {"a": 6.434, "b": 8.359, "c": 6.822, "beta": 113.72}, "sites": [["Mn", "4a", 0, 0, 0], ["Se", "4e", 0, 0.3172, 0.25], ["O", "4e", 0, 0.9349, 0.25], ["O", "8f", 0.118, 0.2091, 0.1193], ["O", "8f", 0.1895, 0.4323, 0.4322]], "relaxed_in": "r²SCAN+U (U = 1.7 eV on Mn)", "starting_structure": "a calculated one from the Materials Project"}, "ground_state": {"method": "r²SCAN+U", "program": "dft", "energy_above_hull_meV_per_atom": 108, "magnetic_order": "antiferromagnetic"}, "notes_on_the_results": {"notes": ["Among the atoms of Mn, Vzz lies along 2 different directions.", "By Löwdin's projections, Mn's d orbitals hold 4.97 electrons, and dxy + dx²−y² − (dxz + dyz)/2 − dz² is −0.28, with z along the axis of Vzz. These counts move charge from anions to cations, so they compare only between sites with like neighbours, and to about 0.03 electron. A positive imbalance makes Vzz more positive, but uneven p orbitals, which aren't counted, often outweigh it."]}, "run_times": {"this_property": ["r²SCAN+U single point with electric field gradients (14 atoms, 245 k-points, spin-polarised): 27 s on 16 vCPUs (AMD EPYC).", "r²SCAN+U single point (14 atoms, 245 k-points, spin-polarised): 35 s on 16 vCPUs (AMD EPYC).", "Together these used 17 vCPU-minutes."]}}